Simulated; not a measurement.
{"what": "The passage of one Ir atom through monolayer 1H-MoS₂ with Nb in place of one Mo.", "series": ["Metals through monolayer 1H-MoS₂ with Nb in place of one Mo (the metal changes)", "Ir through openings in monolayer 1H-MoS₂ (the opening changes)"], "method": "Plane-wave PAW DFT in our DFT code, with a smooth cutoff about 570 eV, Gaussian smearing of 0.01 eV, a dipole correction and a search for lower electronic states at each minimum and top. Structures, and every value that names no other method, are from r²SCAN+rVV10 on Γ alone, at its own lattice constant. The values of HSE06+rVV10, rev-vdW-DF2, RPBE are single points at those structures, and not their own minima or saddles. HSE06's rVV10 has our DFT code's own fitted damping. RPBE has no dispersion. Each value under energies includes the change that r²SCAN+rVV10 gave on a Γ-centred 3×3 k-mesh. The periodic cell is neutral, with one guest, and the sheet free-standing, with no substrate, metal film or field. Energies are static, with no zero-point or thermal terms, and with collinear spin and no spin–orbit coupling.", "search": "The learned potential PET-MAD-S 1.6 proposed the structures: it dropped the atom on up to ten spots of each face (or of one, where they're alike) and put it at 16 random places in the sheet, all within 2.4 Å of the defect's middle, and relaxed 14 ways through, of which 2 had their minima relaxed in DFT. The minima and tops given here were then relaxed in r²SCAN+rVV10, with every atom free and the cell fixed, the tops by a climbing elastic band. The atom was also dropped into the widest channel in r²SCAN+rVV10 itself. The path is the lowest over all those hops, which may be joined through copies by symmetry. Hops that looked far lower than the highest weren't climbed. No path was tried on which the atom stays behind in place of one of the sheet's, so a lower route may exist.", "lab_check": "The barriers are unchecked, as we found no measured one for a metal's passage through a known opening. Against related measurements, mostly on supported sheets or bulk crystals, r²SCAN+rVV10 missed two of our marks. Taking a top under the free atom's energy plus 0.3 eV as passable, it gave 4 of 5 reported outcomes (3 of them inferred with DFT's help), but not the only one that was blocked, Au at bilayer silica. For K on graphene it gave a binding 46% (0.46 eV) stronger, and a height just over 7% lower, than those on graphite, against marks of 25% and 7%. It met our marks on 6 bond lengths in graphene's holes (1.2% off on average; 4 are EXAFS fits of N-doped carbon powders) and on adatoms' sites and magnetism (5 of 6 right, but not Co's site).", "known_errors": "The search can miss a lower path or minimum. A second one, with other random starts and twice the effort, moved 5 of 58 random cases' barriers by over 0.1 eV: one down by 0.4 eV (53%), and four up by 8 to 14%. Another learned potential led DFT to a barrier over 0.1 eV lower in 2 of 27 (by 4 to 5%), and to such a deeper minimum in 1 of 28 (by 7% of its binding). Cells about twice as large moved 10 barriers by 0.05 eV on average (1.5% of their mean, but 45% of the smallest), and their binding energies by up to 7%, though the cases that depend most on the k-mesh weren't among them. In 4 cases VASP, on the same structures, differed by up to 0.02 eV in the barrier (at most 8%) and up to 0.13 eV in the binding energy (29% of that one).", "definitions": "A minimum counts if the guest has pulled none of the sheet's atoms from its place and lies within 3.2 Å of the defect's axis, or else only where no other was found. A landing is the lowest such one that an atom dropped from that side relaxed into, which can lie within the sheet, or at which the proposed paths stopped at over 2.1 Å from the middle on that side, if the way from there has the same top. A barrier is the path's top over that landing, so it leaves out the energy to get away again afterwards. The binding energy is the free atom's and the empty sheet's, less that of the deepest minimum that counts, which needn't lie on the path. A height is over the sheet's middle plane, as that lies about the atom. The solid metal is fcc Ir.", "empty_sheet": {"cell": "Mo26S54Nb1", "unstrained_lattice_constant_A": 3.172, "faces_are_alike": true, "widest_straight_channel_radius_to_the_nuclei_A": 1.82, "cell_moment_muB": {"r²SCAN+rVV10": 1.0, "HSE06+rVV10": 1.0, "rev-vdW-DF2": 1.0, "RPBE": 1.0}, "highest_filled_and_lowest_empty_level_from_the_upper_vacuum_eV": {"r²SCAN+rVV10": [-6.12, -5.98], "HSE06+rVV10": [-6.37, -6.03]}, "about": "This is the lowest form that was found from starts near the plain cut. One whose atoms have hopped to other sites could be lower.", "largest_move_as_the_opening_relaxed_A": 0.05}, "free_atom_moment_muB": {"r²SCAN+rVV10": 3.0, "HSE06+rVV10": 3.0, "rev-vdW-DF2": 3.0, "RPBE": 3.0}, "outcome": "In r²SCAN+rVV10 the cell's moment is 2 μB at the upper landing and 0 at the top, so the barrier assumes that the spin changes freely on the way.", "energies": {"barrier_from_above_eV": {"r²SCAN+rVV10": 3.15, "HSE06+rVV10": 2.82, "rev-vdW-DF2": 2.98, "RPBE": 3.42}, "binding_energy_eV": {"r²SCAN+rVV10": 4.08, "HSE06+rVV10": 4.09, "rev-vdW-DF2": 4.22, "RPBE": 3.28}, "top_over_the_free_atom_eV": {"r²SCAN+rVV10": -0.93, "HSE06+rVV10": -1.27, "rev-vdW-DF2": -1.24, "RPBE": 0.15}, "deepest_minimum_over_the_solid_metal_eV": {"r²SCAN+rVV10": 3.5}, "top_over_the_solid_metal_eV": {"r²SCAN+rVV10": 6.65}, "deepest_minimum_over_an_adatom_on_the_perfect_sheet_eV": {"r²SCAN+rVV10": -0.88, "HSE06+rVV10": -1.06, "rev-vdW-DF2": -0.76, "RPBE": -0.83}, "top_over_an_adatom_on_the_perfect_sheet_eV": {"r²SCAN+rVV10": 2.27, "HSE06+rVV10": 1.76, "rev-vdW-DF2": 2.22, "RPBE": 2.59}}, "agreement": {"barrier_from_above": "The 4 functionals span 0.60 eV (19% of r²SCAN+rVV10's value), and agree on the sign.", "binding_energy": "The 4 functionals span 0.94 eV (23% of r²SCAN+rVV10's value), and agree on the sign.", "top_over_the_free_atom": "The 4 functionals span 1.42 eV (153% of r²SCAN+rVV10's value), and differ in sign."}, "rates": {"about": "log₁₀ of the passages a second of an atom at the upper landing, by Arrhenius's law with an assumed, and not calculated, attempt frequency of 10¹³ per second. It leaves out getting away on the far side, and the atom's leaving by easier ways.", "at_100_C": {"r²SCAN+rVV10": -29.5, "HSE06+rVV10": -25.1, "rev-vdW-DF2": -27.2, "RPBE": -33.2, "spread_in_decades": 8.1}, "at_400_C": {"r²SCAN+rVV10": -10.6, "HSE06+rVV10": -8.1, "rev-vdW-DF2": -9.3, "RPBE": -12.6, "spread_in_decades": 4.5}}, "landing_from_above": {"height_A": 2.69, "nearest_neighbours_A": {"S": [2.26, 2.26, 2.26], "Nb": [2.72]}, "guest_hirshfeld_moment_muB": 1.18, "guest_bader_charge_e": 0.27, "largest_move_of_a_sheet_atom_A": 0.16, "cell_moment_muB": {"r²SCAN+rVV10": 2.0, "HSE06+rVV10": 2.0, "rev-vdW-DF2": 2.0, "RPBE": 2.0}, "highest_filled_and_lowest_empty_level_from_the_upper_vacuum_eV": {"r²SCAN+rVV10": [-5.63, -4.93], "HSE06+rVV10": [-5.95, -4.63]}}, "top_of_the_path": {"height_A": 0.37, "nearest_neighbours_A": {"S": [2.25, 2.26, 2.4], "Mo": [2.35, 2.69, 2.89], "Nb": [2.96]}, "guest_hirshfeld_moment_muB": 0.0, "guest_bader_charge_e": -0.03, "sheet_bonds_opened": ["Mo–Nb from 3.20 to 4.61 Å", "Mo–S from 2.40 to 4.41 Å", "Mo–S from 2.40 to 3.73 Å"], "sheet_bonds_made": ["Mo–S from 3.96 to 2.53 Å", "Mo–S from 3.96 to 2.52 Å"], "largest_move_of_a_sheet_atom_A": 1.53, "cell_moment_muB": {"r²SCAN+rVV10": 0.0, "HSE06+rVV10": 0.0, "rev-vdW-DF2": 0.0, "RPBE": 0.0}, "highest_filled_and_lowest_empty_level_from_the_upper_vacuum_eV": {"r²SCAN+rVV10": [-5.41, -4.97], "HSE06+rVV10": [-5.71, -4.81]}, "energy_of_bending_the_sheet_alone_eV": 6.66}, "path": {"about": "From above to below, in r²SCAN+rVV10, without the finer mesh. Energies count from the landing from above, and the images' include the smearing's entropy.", "steps": [{"minimum_eV": 0.0, "height_A": 2.69, "nearest_neighbours_A": {"S": [2.26, 2.26, 2.26], "Nb": [2.72]}}, {"hop": "climbed", "top_eV": 1.19, "images_height_A": [2.69, 2.75, 2.87, 3.05, 3.13, 3.21, 3.12, 2.89, 2.71], "images_eV": [0.0, 0.31, 1.04, 1.13, 1.08, 1.19, 0.98, 0.54, 0.32], "images_cell_moment_muB": [2.0, 2.0, 2.0, 2.0, 2.0, 2.0, 2.0, 2.0, 2.0]}, {"minimum_eV": 0.32, "height_A": 2.71, "nearest_neighbours_A": {"S": [2.24, 2.24, 2.25], "Mo": [2.74]}}, {"hop": "not climbed, as it looked far lower than the highest"}, {"minimum_eV": 1.06, "height_A": 1.46, "nearest_neighbours_A": {"S": [2.22, 2.23], "Mo": [2.23, 2.83, 2.84]}}, {"hop": "a copy of another by symmetry", "top_eV": 3.1, "images_height_A": [1.46, 1.27, 0.96, 0.75, 0.37, 0.0], "images_eV": [1.06, 1.79, 2.55, 2.26, 3.1, 2.16], "images_cell_moment_muB": [0, 0, 0, 0, 0, 0], "its_dips_relaxed": [{"minimum_eV": 1.67, "height_A": 0.67, "nearest_neighbours_A": {"Mo": [2.27, 2.9], "S": [2.31, 2.34, 2.35, 2.35], "Nb": [2.96]}}]}, {"minimum_eV": 2.16, "height_A": -0.0, "nearest_neighbours_A": {"S": [2.26, 2.26, 2.43, 2.43], "Mo": [2.34, 2.62, 2.68], "Nb": [3.1]}}, {"hop": "climbed", "top_eV": 3.1, "images_height_A": [-0.0, -0.37, -0.75, -0.96, -1.27, -1.46], "images_eV": [2.16, 3.1, 2.26, 2.55, 1.79, 1.06], "images_cell_moment_muB": [0, 0, 0, 0, 0, 0], "its_dips_relaxed": [{"minimum_eV": 1.67, "height_A": -0.67, "nearest_neighbours_A": {"Mo": [2.27, 2.9], "S": [2.31, 2.34, 2.35, 2.35], "Nb": [2.96]}}]}, {"minimum_eV": 1.06, "height_A": -1.46, "nearest_neighbours_A": {"S": [2.22, 2.23], "Mo": [2.23, 2.83, 2.84]}}, {"hop": "not climbed, as it looked far lower than the highest"}, {"minimum_eV": 0.32, "height_A": -2.71, "nearest_neighbours_A": {"S": [2.24, 2.24, 2.25], "Mo": [2.74]}}, {"hop": "not climbed, as it looked far lower than the highest"}, {"minimum_eV": 0.0, "height_A": -2.69, "nearest_neighbours_A": {"S": [2.26, 2.26, 2.26], "Nb": [2.72]}}], "crosses_this_far_from_the_axis_A": 3.1, "higher_paths_tops_eV": [3.22, 3.79]}, "structures": {"about": "Cartesian positions in Å, from r²SCAN+rVV10, of the guest and of 24 of the sheet's atoms about its way.", "cell": [[14.276, 8.242, 0.0], [-14.276, 8.242, 0.0], [0.0, 0.0, 17.0]], "empty": ["Mo 3.20 -0.01 0.00", "S -3.17 1.83 1.55", "S -3.17 1.83 -1.55", "Nb 0.00 0.00 0.00", "S 1.63 -0.94 1.56", "S 1.63 -0.94 -1.56", "Mo -1.59 2.78 0.00", "S 0.00 1.88 1.56", "S 0.00 1.88 -1.56", "Mo 1.59 2.78 0.00", "Mo -3.18 -5.50 0.00", "Mo 0.00 -5.49 0.00", "Mo -1.61 -2.77 0.00", "S 0.00 -3.66 1.55", "S 0.00 -3.66 -1.55", "Mo 1.61 -2.77 0.00", "Mo -4.78 -2.76 0.00", "S -3.19 -3.68 1.55", "S -3.19 -3.68 -1.55", "S -4.78 -0.92 1.55", "S -4.78 -0.92 -1.55", "Mo -3.20 -0.01 0.00", "S -1.63 -0.94 1.56", "S -1.63 -0.94 -1.56"], "landing_from_above": ["Ir 0.00 0.00 2.73", "Mo 3.20 0.02 0.02", "S -3.20 1.85 1.57", "S -3.18 1.83 -1.55", "Nb 0.00 0.00 0.01", "S 1.73 -1.00 1.68", "S 1.60 -0.93 -1.53", "Mo -1.62 2.76 0.02", "S 0.00 2.00 1.68", "S 0.00 1.85 -1.53", "Mo 1.62 2.76 0.02", "Mo -3.18 -5.51 -0.01", "Mo 0.00 -5.51 0.00", "Mo -1.58 -2.78 0.02", "S 0.00 -3.69 1.57", "S 0.00 -3.67 -1.55", "Mo 1.58 -2.78 0.02", "Mo -4.76 -2.75 0.00", "S -3.19 -3.70 1.55", "S -3.17 -3.66 -1.56", "S -4.80 -0.91 1.55", "S -4.76 -0.91 -1.56", "Mo -3.20 0.02 0.02", "S -1.73 -1.00 1.68", "S -1.60 -0.93 -1.53"], "top_of_the_path": ["Ir -2.04 -2.09 0.44", "Mo 3.12 -0.01 0.02", "S -3.24 2.13 1.68", "S -3.19 1.98 -1.51", "Nb -0.07 0.09 0.14", "S 1.58 -1.01 1.60", "S 1.51 -0.93 -1.52", "Mo -1.62 2.89 0.06", "S -0.01 2.01 1.64", "S -0.04 1.91 -1.49", "Mo 1.58 2.81 0.03", "Mo -3.51 -5.65 -0.09", "Mo 0.47 -5.73 -0.11", "Mo -1.48 -4.28 -0.17", "S 0.19 -3.86 1.49", "S 0.27 -3.88 -1.72", "Mo 1.66 -2.81 -0.04", "Mo -4.83 -2.72 0.04", "S -3.32 -3.76 1.59", "S -3.36 -3.72 -1.60", "S -4.84 -0.85 1.65", "S -4.74 -0.82 -1.45", "Mo -3.24 0.31 0.18", "S -1.74 -0.41 1.92", "S -1.72 -0.75 -1.35"]}, "run_times": ["relaxation with r²SCAN+rVV10 in our DFT code (3 atoms): 6 s on 8 vCPUs (AMD EPYC).", "starting structures, relaxed by the learned potential PET-MAD-S 1.6 (81 atoms): 45 s on 4 vCPUs (AMD EPYC).", "r²SCAN+rVV10 relaxations in our DFT code, with searches for lower electronic states, 18 runs (81 to 82 atoms): 160 to 1,468 s each on 16 vCPUs (AMD EPYC, Intel Xeon).", "a search for resting places and paths, by the learned potential PET-MAD-S 1.6 (82 atoms): 2,112 s on 8 vCPUs (AMD EPYC).", "r²SCAN+rVV10 climbing elastic band in our DFT code, with a search for lower electronic states at its top, 4 runs (82 atoms): 1,160 to 2,686 s each on 16 vCPUs (AMD EPYC, Intel Xeon).", "single points in our DFT code, with searches for lower electronic states, by r²SCAN+rVV10, rev-vdW-DF2, RPBE, 4 runs (1 to 82 atoms): 139 to 1,224 s each on 16 vCPUs (AMD EPYC).", "HSE06+rVV10 single point in our DFT code, started from r²SCAN+rVV10's, with searches for lower electronic states, 4 runs (1 to 82 atoms): 32 to 89 s each on one H200.", "single points in our DFT code, with searches for lower electronic states, by r²SCAN+rVV10 (81 atoms): 422 s on 16 vCPUs (AMD EPYC).", "r²SCAN+rVV10 relaxation of the solid metal in our DFT code (1 atoms): 9 s on 8 vCPUs (AMD EPYC)."]}